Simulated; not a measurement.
{"formula": "NaBiWMoO8", "space_group": "I-4", "property": "effective masses", "method": {"name": "r²SCAN without spin–orbit coupling or phonons, as the bare bands' conductivity masses, averaged over each edge's carriers at 300 K", "program": "The DFT code and BoltzTraP2 26.3.1", "known_error": "Without spin–orbit coupling, masses in compounds of Tl, Pb, Bi, Po or At can be far off, and in our tests on two lead chalcogenides were about four times the measured ones or more."}, "notes": ["A carrier's mass is the harmonic mean over directions.", "The distance to the next band is the least at one k-point, among the states within 0.1 eV of the edge.", "Spin–orbit coupling on its heavy atoms can change the masses markedly.", "Values are capped at 50 mₑ. A heavier mass is only rough, and the interpolation's noise can make it far too light.", "Coordinates of k are in the reciprocal axes of the conventional cell.", "The remaining notes are on the crystal's structure and ground state.", "With spin–orbit coupling a gap in r²SCAN is usually too narrow, so it needn't be nearer the real one than the gap without."], "structure": {"cell": {"a": 5.268, "c": 11.432}, "sites": [["Na", "2a", 0, 0, 0], ["Bi", "2c", 0, 0.5, 0.25], ["W", "2b", 0, 0, 0.5], ["Mo", "2d", 0, 0.5, 0.75], ["O", "8g", 0.148, 0.2399, 0.4128], ["O", "8g", 0.1559, 0.7392, 0.833]], "relaxed_in": "r²SCAN", "starting_structure": "a calculated one from the Open Quantum Materials Database"}, "values": {"electron_mass_mₑ": 1.3, "electron_masses_by_direction_mₑ": {"in the ab plane": 0.9, "along c": "over 50"}, "electron_density_of_states_mass_mₑ": 5.4, "effective_density_of_conduction_states_at_300_K_per_cm3": 3.2e+20, "conduction_bottom_at": "near k = (0.5, 0.03, 0)", "distance_to_the_next_conduction_band_eV": 0.89, "hole_mass_mₑ": 1.6, "hole_masses_by_direction_mₑ": {"in the ab plane": 1.1, "along c": "over 50"}, "hole_density_of_states_mass_mₑ": 3.6, "effective_density_of_valence_states_at_300_K_per_cm3": 1.7e+20, "valence_top_at": "zone-boundary point k = (0.5, 0.5, 0.5)", "distance_to_the_next_valence_band_eV": 0.82}, "ground_state": {"method": "r²SCAN", "program": "dft", "energy_above_hull_meV_per_atom": 0, "magnetic_order": "none"}, "notes_on_the_results": {"notes": ["Electrons, whose edge lies at a point near k = (0.5, 0.03, 0): 0.90 mₑ in the ab plane and 56 along c, with a harmonic mean of 1.34. Their density-of-states mass, with all bands and valleys, is 5.43 mₑ. At the edge's own wavevector, the next band lies 1.02 eV higher. Among the states within 0.1 eV of the edge, that vertical distance falls to about 0.89 eV.", "Holes, whose edge lies at the zone-boundary point k = (0.5, 0.5, 0.5): 1.09 mₑ in the ab plane and 110 along c, with a harmonic mean of 1.63. Their density-of-states mass, with all bands and valleys, is 3.60 mₑ. At the edge's own wavevector, the next band lies 1.07 eV lower. Among the states within 0.1 eV of the edge, that vertical distance falls to about 0.82 eV.", "The remaining notes are on the crystal's structure and ground state.", "Without spin–orbit coupling, a wide gap in r²SCAN of an oxide of Bi is typically within about 10% of the measured edge of absorption."]}, "run_times": {"this_property": ["r²SCAN single point with band energies (12 atoms, 75 k-points, bands at 67 k-points): 20 s on 4 vCPUs (Intel Xeon).", "r²SCAN single point with band energies, 4 runs (12 atoms, 75 k-points): from 9 s (bands at 320 k-points) to 36 s (bands at 261 k-points) on 16 vCPUs, summing to 88 s.", "BoltzTraP2, band interpolation and Boltzmann transport (12 atoms, 2 bands, 589 irreducible k-points): 6 s on 4 vCPUs (Intel Xeon).", "Together these used 25 vCPU-minutes."]}}